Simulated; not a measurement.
{"formula": "K2Te", "space_group": "Fm-3m", "property": "point defect", "of": {"defect": "interstitial K"}, "method": {"name": "HSE06 supercell at one k-point, with the atoms held where r²SCAN+rVV10 left them after a search in PBEsol, and corrected for its size", "program": "VASP 6.6.1, with our DFT code for the band gap and the permittivities, and pydefect 0.10.1 for the correction"}, "notes": ["Charges from +1 to −1 were calculated, in a supercell of 48 atoms whose images lie 14.1 Å apart. There, at one mean-value k-point, away from Γ, VASP relaxed six defect structures with PBEsol, and then, with r²SCAN+rVV10, the best at each charge that the defect held. A relaxation stops, often at its first step in the second functional, once it is predicted to gain under 4 meV more in the first or 8 meV in the second, and that gain is counted. One that runs out of steps may have up to 50 meV left. The size correction (after Kumagai and Oba) uses a static permittivity of 5.4.", "Only the nearest neighbours are listed, so longer bonds may be left out.", "The remaining notes are on the crystal's structure and ground state.", "The gap in r²SCAN+rVV10 is typically 20 to 30% too narrow, by our tests.", "With spin–orbit coupling a gap in r²SCAN+rVV10 is usually too narrow, so it needn't be nearer the real one than the gap without."], "caution": "Some of these results are doubtful; see the notes after them.", "structure": {"cell": {"a": 8.12}, "sites": [["K", "8c", 0.25, 0.25, 0.25], ["Te", "4a", 0, 0, 0]], "relaxed_in": "r²SCAN+rVV10", "starting_structure": "a measured one from the Crystallography Open Database"}, "values": {"host_band_gap_eV": 2.99, "stable_charges": [1, 0], "transition_levels": [{"charges": "+1/0", "above_valence_band_eV": 2.85, "below_conduction_band_eV": 0.14, "kind": "shallow donor"}]}, "ground_state": {"method": "r²SCAN+rVV10", "program": "our DFT code", "energy_above_hull_meV_per_atom": 0, "magnetic_order": "none"}, "notes_on_the_results": {"notes": ["VASP then ran HSE06 on two of the defect's structures and on the perfect cell, with the atoms held. Those are the states that were stable in r²SCAN or might become so, and the hybrid hasn't tested any other charge. The valence-band top is the perfect cell's highest level, moved by r²SCAN's step from its k-point to the true top, and the gap of 3.0 eV is HSE06's by our DFT code. These values leave out spin–orbit coupling, which narrows the ground state's gap by 0.21 eV.", "As the Fermi level rises through the gap, the defect's charge goes from +1 to 0. (+1/0) is shallow: no deeper state of its electron was found, and a hydrogen-like model with a calculated band mass of 0.31 free-electron masses binds it by roughly 0.14 eV. No negative state was found to be stable in the gap.", "Counting from the valence-band top, the study from r²SCAN+rVV10's energies, in the same gap, has (+1/0) shallow, about 0.14 eV from the conduction-band bottom by a hydrogen-like model.", "At a charge of +1, it has 8 K at 3.69 Å and 6 Te at 3.87 to 3.93 Å.", "In HSE06 some of the charge is in a band at a charge of 0, so that state is left out.", "These further numbers aren't settled. A state at a charge of 0 isn't counted, since some of the charge is in a band. If it is counted, then by HSE06's own states, at +1 and 0, (+1/0) lies 0.01 eV below the conduction-band bottom. The energy of so spread an electron depends on the cell. At its one k-point, the perfect crystal's lowest empty level lies 0.33 eV above the conduction-band bottom, and the electron gains up to 0.06 eV by exchange with itself.", "A shallow level's depth isn't the hybrid's own, since the model takes its mass and permittivity from the study in r²SCAN. HSE06 often makes so wide a gap too narrow, by a few tenths of an eV or, in the widest, by over 2 eV, so levels may lie further from one edge or both than is given, and one just inside the true gap may be missed.", "Another form of this crystal is 1 meV per atom lower, so this one may be unstable to a distortion that this supercell can't hold."], "on_the_method": {"known_error": "This sort of defect wasn't checked systematically, but donors' levels deeper than 0.1 eV were 0.3 eV from measured ones on average, and anion vacancies' 0.5 eV."}}, "run_times": {"this_property": ["Our DFT code, r²SCAN single point, 2 runs (3 atoms): 4 s (4×4×4 k-mesh) and 4 s (7×7×7 k-mesh) on 4 vCPUs (AMD EPYC).", "Our DFT code, r²SCAN single point with band energies, 2 runs (3 atoms, 4×4×4 k-mesh): 3 s (bands at 12 k-points) and 4 s (bands at 33 k-points) on 4 vCPUs (AMD EPYC).", "Our DFT code, HSE06 single point with band energies (3 atoms, 4×4×4 k-mesh, bands at 1 k-point): 10 s on 16 vCPUs (AMD EPYC).", "Our DFT code, r²SCAN single point with band energies (3 atoms, 5×5×5 k-mesh, bands at 4 k-points): 5 s on 4 vCPUs (AMD EPYC).", "Our DFT code, r²SCAN DFPT Γ-point phonons, permittivity and Born charges with their ground state (3 atoms, 5×5×5 k-mesh, further k-points of its own for the field's response): 17 s on 4 vCPUs (AMD EPYC).", "pydefect, finite-size charge corrections, 7 runs: 2 s each on 4 vCPUs, summing to 14 s.", "Its runs, timed or not, include those on the perfect crystal, and the semilocal search for the defect's structures."]}}